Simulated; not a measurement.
{"formula": "Sc2MgZr4", "space_group": "Cmmm", "property": "magnetic moments under pressure", "method": {"name": "r²SCAN, from cells of slightly less and more volume with the shape and atoms relaxed, at 0 K", "program": "dft", "known_error": "In our tests of r²SCAN on three strongly magnetic metals, the net moment's fall with pressure was within 12% of the measured one in two of them, but three times too small in YFe₂, and in 29 crystals whose d ln m/d ln V was 1 or more, another meta-GGA found no magnetic order in half, and typically differed by a factor of two in the rest."}, "caution": "Some of these results are doubtful; see the notes after them.", "structure": {"cell": {"a": 3.141, "b": 34.283, "c": 3.106}, "sites": [["Sc", "4i", 0, 0.2065, 0], ["Mg", "2c", 0.5, 0, 0.5], ["Zr", "4i", 0, 0.071, 0], ["Zr", "4j", 0, 0.3622, 0.5]], "relaxed_in": "r²SCAN", "starting_structure": "a calculated one from the Alexandria database"}, "values": {"log_moment_slope_with_log_volume": 11.6, "hydrostatic_bulk_modulus_GPa": 62.6}, "ground_state": {"method": "r²SCAN", "program": "dft", "energy_above_hull_meV_per_atom": 117, "magnetic_order": "ferromagnetic", "kind_of_order_is_decided_in_this_method": false}, "notes_on_the_results": {"notes": ["With 2% less and more volume (steps of 0.02 in ln V), and the shape and atoms relaxed, in the same magnetic order, the pressure changes by +1.31 and −1.19 GPa, which is a bulk modulus of 62.6 GPa. Each 1% of volume changes a by 0.31%, b by 0.34% and c by 0.35%.", "The integral of the spin density's size, which is 0.12 μB per atom, changes by −19.83% when squeezed and by +26.38% when stretched, so d ln m/d ln V is 11.55. The net moment changes by −0.156 and +0.213 μB per formula unit.", "Its elastic constants didn't settle whether the structure is mechanically stable, and these results are for it with its symmetry kept.", "The remaining notes are on the crystal's structure and ground state.", "The magnetic order is undecided, since the lowest states are too close to rank with confidence. DFT often gives a metal weak moments that the real one lacks, so this one's may not be real."]}, "run_times": {"this_property": ["r²SCAN relaxation in a fixed cell, 8 runs (7 atoms, 484 k-points, spin-polarised): from 42 s (3 steps) to 73 s (4 steps) on 16 vCPUs (Intel Xeon), summing to 7.5 min."]}}